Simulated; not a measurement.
{"formula": "YScNi2Sb2", "space_group": "Pm", "property": "spin–orbit splittings at the band edges", "method": {"name": "r²SCAN with spin–orbit coupling", "program": "dft", "known_error": "In our tests on 11 semiconductors with no atom heavier than tellurium, r²SCAN's split-off energies were typically 5% under the measured ones (in Carrier and Wei, arXiv:cond-mat/0403409), while its gaps are usually too narrow, and its spin splittings have had only one test against measurement (Sakano et al., arXiv:1205.3005)."}, "notes": ["The bands, and so the gap, were made self-consistent with spin–orbit coupling, with no atom moved.", "Coordinates of k are in the reciprocal axes of the conventional cell."], "caution": "The crystal's structure or ground state is in some doubt; see the notes after the results.", "structure": {"cell": {"a": 8.79, "b": 4.386, "c": 13.163, "beta": 109.38}, "sites": [["Y", "1a", 0, 0, 0], ["Y", "1a", 0.2495, 0, 0.5001], ["Y", "1a", 0.5016, 0, 0.002], ["Y", "1b", 0.125, 0.5, 0.7493], ["Sc", "1a", 0.7471, 0, 0.4981], ["Sc", "1b", 0.376, 0.5, 0.2518], ["Sc", "1b", 0.6249, 0.5, 0.7484], ["Sc", "1b", 0.8739, 0.5, 0.2503], ["Ni", "1a", 0.1882, 0, 0.8755], ["Ni", "1a", 0.4413, 0, 0.3727], ["Ni", "1a", 0.6859, 0, 0.8692], ["Ni", "1a", 0.9296, 0, 0.3724], ["Ni", "1b", 0.0656, 0.5, 0.1328], ["Ni", "1b", 0.3236, 0.5, 0.628], ["Ni", "1b", 0.567, 0.5, 0.1334], ["Ni", "1b", 0.8043, 0.5, 0.6202], ["Sb", "1a", 0.125, 0, 0.2515], ["Sb", "1a", 0.382, 0, 0.7503], ["Sb", "1a", 0.6264, 0, 0.2535], ["Sb", "1a", 0.8661, 0, 0.7445], ["Sb", "1b", 0.2527, 0.5, 0.0053], ["Sb", "1b", 0.5043, 0.5, 0.498], ["Sb", "1b", 0.7506, 0.5, 0.0002], ["Sb", "1b", 0.9899, 0.5, 0.4959]], "relaxed_in": "r²SCAN", "starting_structure": "a calculated one from the Open Quantum Materials Database"}, "values": {"r²SCAN_gap_without_the_coupling_eV": 0.36, "r²SCAN_gap_with_the_coupling_eV": 0.32, "valence_top_at": "Γ", "conduction_bottom_at": "zone-boundary point k = (0, 0.5, 0.5)", "valence_split_off_energy_eV": 0.12, "valence_spin_splitting_meV": 0, "valence_spin_splitting_coefficient_α_eV_Å": "under 0.05", "conduction_spin_splitting_meV": 0, "conduction_spin_splitting_coefficient_α_eV_Å": 0.11}, "ground_state": {"method": "r²SCAN", "program": "dft", "energy_above_hull_meV_per_atom": 14, "magnetic_order": "none"}, "notes_on_the_results": {"notes": ["Without the coupling, the valence edge at Γ has three levels within 4.2 meV. With it, the second pair of levels there lies 3.4 meV lower than the first, and the third 118 meV lower. That fits one threefold level which the crystal field has split, with a split-off energy of 117 meV, though the levels' orbitals weren't examined.", "Without the coupling, the conduction edge at Γ has three levels within 202 meV. With it, the second pair of levels there lies 131 meV higher than the first, and the third 202 meV higher. The closest fit to one threefold level has a split-off energy of under 1 meV. That doesn't count as a value, since unrelated levels can fit so small an energy by chance.", "Spins at the valence edge: the band's two branches lie within 1 meV of each other. Near Γ they have no splitting that is linear in k, or one with a coefficient under 0.05 eV Å. The fit gives about 0.019, which is too small to be resolved here.", "Spins at the conduction edge: the band's two branches lie within 1 meV of each other. Near the zone-boundary point k = (0, 0.5, 0.5) they part by 2αk, with a linear coefficient α of 0.11 eV Å along [0 1 0] and next to nothing across it. The spins keep mostly to one axis, roughly along [1 0 0]. Their component along it makes up 96% of their squared length, with each direction of k weighted by its splitting squared. Rashba's pattern makes up 32% of the spins' squared length, with the same weights.", "The remaining notes are on the crystal's structure and ground state.", "The ground state's band edges weren't searched for again with spin–orbit coupling, so its gap with that may be too wide.", "Without spin–orbit coupling, a narrow gap in r²SCAN of a compound of Sb, Te, Hg or Tl can be too wide as well as too narrow."]}, "run_times": {"this_property": ["r²SCAN+SOC single point with band energies (24 atoms, 36 k-points, with a search for the band edges over many further k-points): 4.6 min on 16 vCPUs (AMD EPYC)."]}}